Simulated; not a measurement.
{"formula": "Ag3ZrBr7", "space_group": "Cm", "property": "spin–orbit splittings at the band edges", "method": {"name": "r²SCAN with spin–orbit coupling", "program": "dft", "known_error": "In our tests on 11 semiconductors with no atom heavier than tellurium, r²SCAN's split-off energies were typically 5% under the measured ones (in Carrier and Wei, arXiv:cond-mat/0403409), while its gaps are usually too narrow, and its spin splittings have had only one test against measurement (Sakano et al., arXiv:1205.3005)."}, "notes": ["The bands, and so the gap, were made self-consistent with spin–orbit coupling, with no atom moved.", "Coordinates of k are in the reciprocal axes of the conventional cell.", "The remaining notes are on the crystal's structure and ground state.", "r²SCAN+rVV10 puts Cu's and Ag's filled d levels too high, so such a compound's gap is typically 1 to 2 eV too narrow, and can close."], "caution": "The crystal's structure or ground state is in some doubt; see the notes after the results.", "structure": {"cell": {"a": 14.615, "b": 7.615, "c": 7.422, "beta": 128.4}, "sites": [["Ag", "2a", 0, 0, 0], ["Ag", "4b", 0.2579, 0.1964, 0.9727], ["Zr", "2a", 0.6359, 0, 0.2765], ["Br", "2a", 0.0717, 0, 0.7545], ["Br", "2a", 0.749, 0, 0.7507], ["Br", "2a", 0.5304, 0, 0.8517], ["Br", "4b", 0.2771, 0.2479, 0.3745], ["Br", "4b", 0.4923, 0.239, 1.2508]], "relaxed_in": "r²SCAN+rVV10", "starting_structure": "a calculated one from the Alexandria database"}, "values": {"r²SCAN_gap_without_the_coupling_eV": 2.15, "r²SCAN_gap_with_the_coupling_eV": 2.14, "valence_top_at": "zone-boundary point k = (1, 0, 0)", "conduction_bottom_at": "zone-boundary point k = (0.5, 0.5, −0.5)", "valence_spin_splitting_meV": 0, "valence_spin_splitting_coefficient_α_eV_Å": "under 0.05", "conduction_spin_splitting_meV": 0, "conduction_spin_splitting_coefficient_α_eV_Å": "under 0.05"}, "ground_state": {"method": "r²SCAN+rVV10", "program": "dft", "energy_above_hull_meV_per_atom": 49, "magnetic_order": "none"}, "notes_on_the_results": {"notes": ["Without the coupling, neither edge is a threefold level that lies clear of the other bands, so no split-off energy is given.", "Spins at the valence edge: the band's two branches lie within 1 meV of each other. Near the zone-boundary point k = (1, 0, 0) they have no splitting that is linear in k, or one with a coefficient under 0.05 eV Å. The fit gives about 0.046, which is too small to be resolved here.", "Spins at the conduction edge: the band's two branches lie within 1 meV of each other. Near the zone-boundary point k = (0.5, 0.5, −0.5) they have no splitting that is linear in k, or one with a coefficient under 0.05 eV Å. The fit gives about 0.039, which is too small to be resolved here.", "The remaining notes are on the crystal's structure and ground state.", "The crystal's relaxation moved far from the starting structure."]}, "run_times": {"this_property": ["r²SCAN single point, 2 runs (11 atoms): 23 s (3×3×3 k-mesh) and 44 s (5×5×5 k-mesh) on 4 vCPUs (Intel Xeon).", "r²SCAN single point with band energies (11 atoms, 3×3×3 k-mesh, bands at 77 k-points): 13 s on 16 vCPUs (Intel Xeon).", "r²SCAN single point with band energies (11 atoms, 3×3×3 k-mesh, bands at 12 k-points): 27 s on 4 vCPUs (Intel Xeon).", "r²SCAN+SOC single point with band energies (11 atoms, 3×3×3 k-mesh, with a search for the band edges over many further k-points): 77 s on 16 vCPUs (Intel Xeon).", "Together these used 30 vCPU-minutes."]}}